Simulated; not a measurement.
{"formula": "Ce2SeS", "space_group": "R-3m", "property": "magnetic ground state among collinear orders", "method": {"name": "r²SCAN", "program": "dft", "known_error": "On compounds of Ce, Yb and the actinides in our tests, it told rightly whether a magnet has a net moment or is an antiferromagnet in 29 of 41, and gave moments to 30 of 43 that have no magnetic order. Its competing phases and elements may have used any of our builds. Put on one zero, their energies agreed within 0.13 meV per atom in nine of ten, but about one magnetic run in fifty ended in another state."}, "notes": ["The moments are spins alone, and a site's is that within a sphere whose radius is about 0.4 of its atom's shortest bond.", "r²SCAN leaves the 4f electron of trivalent Ce at the Fermi level, which can make an insulator a metal. A partly filled 4f shell has several states in r²SCAN, and a calculation can end in one that is up to 0.1 eV per atom above the lowest.", "r²SCAN can give a metal moments that are too large, or that the real one lacks, and can choose the wrong order.", "The moment on Ce is the spin alone, without the orbital moment, which opposes the spin and is usually larger."], "caution": "Some of these results are doubtful; see the notes after them.", "values": {"magnetic_order": "antiferromagnetic", "kind_of_order_is_decided_in_this_method": true, "net_moment_μB_per_formula_unit": 0.0, "site_moments_μB": {"Ce": [1.05, -1.05]}, "list_of_orders_from_another_structure_or_filling": [{"order": "the ground state's order (spins opposed in 2/3 of the Ce–Ce pairs at 4.03 Å, 2/3 at 4.40 Å, none at 5.77 Å and none at 6.03 Å)", "energy_meV_per_magnetic_atom": -132}, {"order": "spins opposed in 1/3 of the Ce–Ce pairs at 4.03 Å, 2/3 at 4.40 Å, all at 5.77 Å and none at 6.03 Å", "energy_meV_per_magnetic_atom": -97}, {"order": "spins opposed in 2/3 of the Ce–Ce pairs at 4.03 Å, 1/3 at 4.40 Å, none at 5.77 Å and all at 6.03 Å", "energy_meV_per_magnetic_atom": -94}, {"order": "spins opposed in 1/3 of the Ce–Ce pairs at 4.03 Å, 1/3 at 4.40 Å, all at 5.77 Å and all at 6.03 Å", "energy_meV_per_magnetic_atom": -61}, {"order": "parallel spins", "energy_meV_per_magnetic_atom": 0}]}, "structure": {"cell": {"a": 4.177, "c": 20.624}, "sites": [["Ce", "6c", 0, 0, 0.2442], ["Se", "3a", 0, 0, 0], ["S", "3b", 0, 0, 0.5]], "relaxed_in": "r²SCAN", "starting_structure": "a calculated one from the Alexandria database"}, "ground_state": {"method": "r²SCAN", "program": "dft", "energy_above_hull_meV_per_atom": 0}, "notes_on_the_results": {"notes": ["By their coarse meshes of k-points, the list's energies can be several meV off.", "Learned potentials relaxed some other structures of this formula and put them higher, and DFT didn't calculate them, so one may still be lower.", "Spins are opposed in 2/3 of the Ce–Ce pairs at 4.01 Å and in 2/3 at 4.18 Å. The spins form alternating (110) layers, 2.1 Å apart. The pairs that Se or S bridges at over 140° are Ce–S–Ce at 5.79 Å (180°), all parallel; and Ce–Se–Ce at 6.06 Å (180°), all parallel.", "This is the lowest state found from 13 collinear starts. The list's distances and energies, per Ce, are from rougher runs with fewer k-points, on the structure to which parallel spins first relaxed. With the two compared states relaxed and with the full k-points, this state lies 10.1 meV per Ce below parallel spins. The list leaves out further states, from −52 up.", "Parallel spins gain 109 meV per Ce on leaving the crystal's symmetry, under which the electrons share a degenerate level's orbitals equally. That comes from filling some of those orbitals rather than others, together with the distortion, and mostly from the filling if the atoms hardly move. The comparison of the orders allows for it.", "Spin–orbit coupling, which the search of orders leaves out, splits an f shell's levels by itself, so the real crystal may gain nothing by distorting.", "The list is from before parallel spins gained 109 meV per Ce, so its differences hold much of that gain, and aren't couplings of the spins."]}}